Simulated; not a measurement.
{"fragment": "CCC", "formula": "C3", "face": "RuAl(110)", "about": "Part of a network of reactions for the thermal atomic layer deposition of RuAl on itself. The slab was cut from the crystal at rev-vdW-DF2's lattice (a = 2.993 Å), and is 6.3 Å thick, with its lowest 50% of atoms held and Al and Ru outermost. In rev-vdW-DF2 its surface energy is 42% above that of the lowest face that was tried, (100), at chemical potentials midway between those of the film's equilibria with its two neighbouring solids. In rev-vdW-DF2's tests of this slab with Cl, CO and an adatom, a finer k-mesh than the energies' moved an energy of adsorption by up to 0.007 eV (0.4%), a wider cell (where the site was the same) by 0.01 eV (0.6%), and more held layers by 0.05 eV (2.7%), where the percentages are of those energies' mean size. The clean slab has no moment in rev-vdW-DF2, but r²SCAN+rVV10 has a magnetic state that is 1 meV an atom lower, which isn't used.", "method": "Plane-wave PAW DFT. rev-vdW-DF2 made the structures and vibrations, from starts that learned potentials proposed, and r²SCAN+rVV10, optB88-vdW and RPBE are single points on those structures. optB88-vdW is close kin to rev-vdW-DF2, so their agreement shows little, and RPBE has no dispersion, so it binds large fragments too weakly. A star marks what is adsorbed. Each fragment is alone in its cell on a clean face, where a film that grows is crowded and rough. Energies are electronic, with no zero-point energy unless they say so. The slab is Al32Ru32, with its lowest 32 atoms held, in a cell of 1.01 nm² by 22.5 Å, with a dipole correction. Its k-mesh is 2×2 shifted for structures and 3×3 for energies, which are extrapolated from a Gaussian smearing of 0.2 eV. Each energy had a search for lower electronic states. rev-vdW-DF2's also tested for a magnet, and the other methods have spin only where it found one. Free molecules and solids were relaxed in rev-vdW-DF2 too, in cells and meshes of their own, and each method has one cutoff for them and the slab. Atoms count as bonded within 1.22 times the sum of their covalent radii plus 0.1 Å, and hollows of different stacking aren't told apart. Wavenumbers are with the slab held still, so by the reduced mass the stretch of a bond to one of its atoms is too low, by up to about half where that atom is much the lighter.", "search": "The learned potential PET-MAD relaxed 112 starts, which were made by docking it at random sites. It then tried 64 changes to the lowest. Another learned potential relaxed 144 more starts. DFT relaxed 2 of the proposed structures.", "known_errors": ["Against 9 binding energies of H, O and small molecules on Ru, Rh and Ir, derived from measurements, the mean absolute error was 0.33 eV (29% of the mean size) in rev-vdW-DF2, 0.49 (43%) in r²SCAN+rVV10, 0.33 (29%) in optB88-vdW and 0.29 (25%) in RPBE. In rev-vdW-DF2, all of them were too strong. RPBE's error is mostly that of NH₃ and two alkanes, which it binds too weakly or not at all. In rev-vdW-DF2, 7 differences between them of over 0.2 eV (0.61 on average) were 25% off, and 100% had the right sign. So rev-vdW-DF2 missed our pass mark (0.2 eV and 25%, with differences under 50% off and 85% right in sign). Trends between faces are barely tested. No measured case had a halogen, a precursor or a large ligand, or was on Mo or a compound.", "No measured case had B, Si, P, a bare cluster or a C–C scission, and the error in an energy of formation grows with each atom.", "A random 75 early fragments were searched again, about three times as hard and from another seed. In rev-vdW-DF2 that found a state over 0.1 eV lower (3% of a mean formation energy) in 6 of them, by at most 0.8 eV. The larger ones among them had had about 50 to 65 starts on PET-MAD, where later ones have 112."], "formation_energy_eV": {"reaction": "3 CH4(g) → CCC* + 6 H2(g)", "rev-vdW-DF2": 4.77, "r²SCAN+rVV10": 5.09, "optB88-vdW": 4.86, "RPBE": 5.67, "range": "0.90 eV, 18% of their mean size (0.32 eV without RPBE)", "signs": "agree"}, "formation_energy_per_atom_eV": {"rev-vdW-DF2": 1.59, "r²SCAN+rVV10": 1.7, "optB88-vdW": 1.62, "RPBE": 1.89}, "in_rev-vdW-DF2": {"bonded": "C to 1 Al and 2 Ru; C to 1 Al and 1 Ru; C to 2 Al and 1 Ru", "bonds_to_the_slab_Å": {"C1–Ru(s)": [1.94, 2.06], "C1–Al(s)": [2.21], "C2–Al(s)": [2.2], "C2–Ru(s)": [2.22], "C3–Ru(s)": [1.9], "C3–Al(s)": [2.19, 2.35]}, "own_bonds_Å": {"C1–C2": 1.37, "C2–C3": 1.35}, "bader_charge_e": -1.61, "bader_charges_e": {"C1": -0.54, "C2": -0.43, "C3": -0.63}, "work_function_eV": {"clean": 4.91, "with_it": 5.11}, "d_band_centre_of_the_bonded_atoms_when_clean_eV": -0.83, "largest_move_of_a_slab_atom_Å": 0.25, "wavenumbers_cm-1": "269 298 348 370 464 483 542 1114 1415", "poses_and_their_eV_above_it_on_the_structures_mesh": [["C to 1 Al and 2 Ru; C to 1 Al and 1 Ru; C to 2 Al and 1 Ru", 0.0], ["C to 1 Al and 2 Ru (×2); C to 1 Al", 0.31]], "structure_Å": "C1 0.00 0.00 1.29; C2 0.17 -1.33 1.58; C3 1.02 -2.37 1.39; Al(s) 1.42 -0.88 -0.17; Ru(s) 0.35 1.50 0.11; Ru(s) -1.39 -0.90 0.06; Al(s) -0.56 -3.39 -0.03; Ru(s) 2.04 -3.36 0.15"}, "run_times": ["a search for a fragment's poses with the learned potential PET-MAD (67 atoms): 306 s on 16 vCPUs (Intel Xeon).", "relaxations with a learned potential, and not DFT (67 atoms): 15 s on one shared H100.", "rev-vdW-DF2 relaxation of a slab, 3 runs (64 to 67 atoms): 22 to 88 s each on 16 vCPUs (AMD EPYC, Intel Xeon).", "rev-vdW-DF2 single point on a slab, with a search for lower electronic states, 3 runs (64 to 67 atoms): 40 to 566 s each on 16 vCPUs (AMD EPYC, Intel Xeon).", "r²SCAN+rVV10 single point on a slab, with a search for lower electronic states, 2 runs (64 to 67 atoms): 60 to 85 s each on 16 vCPUs (AMD EPYC).", "optB88-vdW single point on a slab, with a search for lower electronic states, 2 runs (64 to 67 atoms): 61 to 80 s each on 16 vCPUs (Intel Xeon).", "RPBE single point on a slab, with a search for lower electronic states, 2 runs (64 to 67 atoms): 22 to 30 s each on 16 vCPUs (AMD EPYC, Intel Xeon).", "rev-vdW-DF2 force constants of an adsorbate by finite differences in the DFT code (67 atoms): 190 s on 16 vCPUs (AMD EPYC)."]}